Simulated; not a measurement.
{"film": "NiSi", "face": "NiSi(111)", "precursor": "Ni(EtCp)2", "co_reactants": ["Si3H8"], "abbreviations": {"EtCpH": "1-ethylcyclopentadiene, C7H10", "EtCp": "ethylcyclopentadienyl, C7H9"}, "about": "A calculated cycle of thermal atomic layer deposition (ALD), in growth on one face of the film itself, so it says nothing of nucleation on another material. Its values are calculated, and use a measurement only where they say so. The precursor and the process may never have been tried, and volatility wasn't calculated. * marks an adsorbed species, (g) a gas and (s) a solid. Formulas show which atoms are joined, and no multiple bonds.", "caveat": "In rev-vdW-DF2's tests of this slab with Cl, CO and an adatom, a finer k-mesh than the energies' moved an energy of adsorption by up to 0.01 eV (0.8%), a wider cell (where the site was the same) by 0.009 eV (0.7%), and more held layers by 0.03 eV (2.3%), where the percentages are of those energies' mean size.", "series": ["Thermal ALD on NiSi(111) with Si3H8, in which the metal's precursor changes", "Thermal ALD on NiSi(111) from Ni(EtCp)2, in which the co-reactant changes", "Thermal ALD from Ni(EtCp)2 and Si3H8, in which the film or its face changes"], "conditions": "Ni(EtCp)2 at 10 Pa for 2 s, then Si3H8 at 100 Pa for 10 s, each followed by 5 s in vacuum.", "method": {"slab": "The slab was cut from the crystal at rev-vdW-DF2's lattice (a = 5.156, b = 3.364, c = 5.600 Å), and is 8.2 Å thick, with its lowest 57% of atoms held and Ni and Si outermost. In rev-vdW-DF2 it had the lowest surface energy, by only 1 to 3%, of 39 endings of 9 low-index faces that aren't polar, each in its smallest cell, at chemical potentials midway between those of the film's equilibria with its two neighbouring solids.", "dft": "Plane-wave PAW DFT in our DFT code. Each adsorbed fragment and each step was calculated alone on a slab about 11 to 14 Å wide. Learned potentials proposed poses and paths, and rev-vdW-DF2 gave the structures and the adsorbates' harmonic vibrations. r²SCAN+rVV10, optB88-vdW and RPBE are single points on those. optB88-vdW is close kin to rev-vdW-DF2, so their agreement shows little. RPBE has no dispersion, and can leave a molecule unbound on those structures, which acts as a false barrier to its landing, so its kinetics means little for bulky precursors.", "network": "The steps were listed by rule: the loss of each ligand, the scissions of small fragments, chosen transfers of H and of ligands, and the ways to volatile products. A step outside that list may be faster. A metal complex or silane that any of our cycles doses is taken only in the pose in which it lands, even where a step makes it on the face. Some have a form that is lower by 0.2 to about 2 eV, so such a step can be far too slow. A larger ligand breaks down only by the one or two routes that a rough search with the learned potential PET-MAD found easiest, and takes H in one order. That choice matters: for one Ru precursor, adding other cycles' carbon fragments cut the growth 7 to 600 times, and the precursor's own deposition thousands of times.", "rates": "Harmonic transition-state theory, on the adsorbates' own modes less a saddle's lowest, with those under 50 cm⁻¹ raised to that, and ideal gases with their full entropy. There's no tunnelling, and equivalent paths count once. Diffusion and a molecule's landing in its adsorbed state are assumed to have no barrier. An atom joins or leaves a solid, with no barrier, as a bare adatom. On a flat face a lone one usually lies well above the solid, so the last ligand may leave more easily at a real step or island. A metal atom can also do so with one of the face's O, as at a kink, and in a further run with one halogen. Either can give etching, which may or may not be real. Where DFT's layers of a compound film's own elements, or of Al or Zn, gather into islands, atoms also pass straight between those and the solids, which can speed etching as well as growth, though a step's values are a lone adatom's. Other atoms first have to leave theirs.", "simulation": "Our own mean-field rate equations, with 15 sites a nm² and nothing fitted to measurements, ran from the clean face for up to 100 cycles. Residues can go on building up for thousands, so even a growth that isn't marked as still changing may later fall, or stop. By-products never return, one with a metal, Si or B but no C or H leaves no faster than its vapour pressure in that functional allows (where it isn't also a reactant, and the calculated solids and 100 Pa of O2 can make it up; RPBE's is often many powers of ten above the others', and can give false etching), and the face keeps its structure. In a cycle, residues stay on top and block the face, and a solid that their chemical potentials favour is only noted. The precursor was also run by itself, on the steps that all its cycles on this face share, and once more with its metal's carbides, nitrides, oxides and phosphides free to grow and one atomic layer of the film within reach. Any carbon of its own can also become graphite, with no barrier, in a third such run, and in no other. In those three its own O, and its N except on a nitride, are crowded as its other fragments are. No other solid has a surface of its own, so the model can miss the growth of an oxide that ends a real window. The cycles ended sooner only where they repeated exactly, or were very slow to integrate. Any others are marked as still changing if their deposit varied by over 5% plus 0.005 atoms a nm² in the last 30, unless they swing. A swing's mean can depend on the time steps. The metal and each calculated compound of the film's two elements can grow, with no barrier to nucleation or to mixing, though a bare metal atom reaches a compound only through its pure solid, and one atomic layer of the earlier film can react in each cycle, or in the whole of a reactant's run by itself. Many windows rest on that depth. Si or B that nothing takes up stays adsorbed, so its dose limits itself by assumption. Bare foreign adatoms that are under 1e-20 a site name no solid, unless the face also holds islands of them, or bare carbon chains.", "crowding": "A fragment's binding weakens as in DFT's layers of it, or of one with the same two or more atoms other than H, and steeply beyond the densest, which a small cell can make too sharp for a large ligand. Any other, and NH3, is raised by the layer's spreading pressure times its van der Waals footprint, and if it's volatile by at most its binding. Any attraction in DFT's layers is left out, unless single atoms gather into islands. A gas with a calculated vapour pressure counts as volatile above 1e-4 Pa, a sharp switch that can itself start or stop the growth. Only this cycle's own layers lend their curves, so another cycle on this face may crowd the same fragment differently. A molecule that may lie on top of the layer takes almost no room, so one that evaporates slowly can pile up past a layer. A metal complex's saddle is raised as its reactants are, and any other by the mean of its two sides. There are no hydrogen bonds between unlike species, so NH3 and H2O are hindered too much. In 5678 of our rev-vdW-DF2 calculations of a fragment or a saddle in a layer of another, made after this rule was chosen, the mean rise was 0.52 eV, and 0.80 eV by this rule, whose mean error was 0.50 eV (77% of the rises' mean size). 40% of those layers were of O, CO, Cl or F, and 75% on pure metals. A full layer can jam, since a step's products need their whole size in it, which can give a false lack of growth. Growth can be very sensitive to those sizes: making one residue 7% smaller cut one cycle's a hundredfold, and giving fragments that differ only in H their own sizes, in place of one, moved some onsets by over 200 K, in several functionals alike. The model also assumes that H crowds only H, that bare metal atoms crowd only each other, that a co-reactant's own O, N, halogen, Si, B, Al or Zn species crowd only each other (but for O beside a halide or oxide precursor), and that all the rest crowd each other. In DFT's layers those groups do crowd each other. The assumption stands in for a real layer's defects and for reactions on top of it, so the groups' amounts can add up to more than a real face holds. One further run has a single group. Where a layer was calculated in two cells, and its lone fragment binds more strongly in the wider one than in the narrower, that gain is left out, as is any smaller repulsion."}, "checks_against_measurements": ["This model missed our pass mark against published processes (70% of each outcome right, and temperatures within 50 K, better than guessing their median and 75% in order). So did an earlier version, whose cases guided its changes. It ran at its own doses, on flat faces, and is fitted to no case, but wasn't built blind to any. Growth counted, self-limited or not, at any temperature that the paper tried, unless one foreign solid stayed favoured. The figures are rev-vdW-DF2's. Its new cases are too few for a pass. Of 6 processes that grew the metal, it grew it in 3, but all of those are just old cases with one more dose. In 6 that grew an oxide or a nitride, it grew no metal, but nothing else either. For 7 precursors, its temperatures of decomposition were a mean 219 K from the published ones (42% of the absolute temperature; +162 K with its sign), or 120 K (23%; +40 K) if their carbon can become graphite, against 85 K for guessing their median. Many of the published ones are only upper bounds, and one is disputed. On the old cases, which are no test of the changes, it grew the metal in 19 of the 24 that did (RPBE in 4, and rev-vdW-DF2 in 2 if every adsorbate crowds every other), and wrongly in 3 of the 11 that didn't. It was off by 78 K (16%; +58 K) in 18 lowest reported temperatures of growth, against 47 K for guessing, and by 267 K (50%; +255 K) in 8 of decomposition, or 126 K (24%; +37 K) with graphite, against 86 K. Temperatures outside 50 to 650 °C count as those ends, and without graphite 9 of the 15 precursors didn't decompose below 650 °C. Most of the processes that grew the metal burn the ligands of Ru, Rh or Ir, and none confirms the model's growth from a chloride, or of a silicide or an aluminide.", "Against the tabulated enthalpies of 26 whole reactions of 12 precursors (halides, carbonyls and RuO₄), for each molecule of precursor, the mean absolute error was 1.57 eV (47% of the mean size) in rev-vdW-DF2, 1.59 (47%) in r²SCAN+rVV10, 1.94 (57%) in optB88-vdW and 1.76 (52%) in RPBE. Every one was too far uphill in every method, so the methods' spread doesn't show this error. VASP repeated three of them in all but RPBE, and was a further 0.05 to 0.36 eV uphill (2% to 13% of the error). In rev-vdW-DF2, 93 differences between them of over 0.3 eV (5.1 on average) were 15% off, and 95% had the right sign. So rev-vdW-DF2 missed our pass mark (0.5 eV and 15%). For 3 that burn two precursors' ligands, the mean absolute error was 5.53 eV (8.9% of the mean size) in rev-vdW-DF2, 4.46 (7.1%) in r²SCAN+rVV10, 5.67 (9.1%) in optB88-vdW and 4.88 (7.8%) in RPBE. So rev-vdW-DF2 missed our pass mark (the same).", "Against 15 barriers of small molecules on Ru, Rh, Ir and NiAl, derived from measurements (three are those of functionals that match molecular beams, one of them RPBE), the mean absolute error was 0.41 eV (46% of the mean size) in rev-vdW-DF2, 0.50 (55%) in r²SCAN+rVV10, 0.35 (39%) in optB88-vdW and 0.16 (18%) in RPBE. On average rev-vdW-DF2 put the 7 from the gas 0.56 eV (77%) too low, the 5 splittings on the surface 0.29 eV (31%) too low and the 3 recombinations 0.28 eV (22%) too high. In rev-vdW-DF2, 29 differences between them of over 0.2 eV (0.87 on average) were 58% off, and 86% had the right sign. So rev-vdW-DF2 missed our pass mark (0.2 eV and 25%, with differences under 50% off and 85% right in sign). RPBE met it. Trends between faces are barely tested. No measured case had a halogen, a precursor or a large ligand, or was on Mo or a silicide.", "Against 9 binding energies of H, O and small molecules on Ru, Rh and Ir, derived from measurements, the mean absolute error was 0.33 eV (29% of the mean size) in rev-vdW-DF2, 0.49 (43%) in r²SCAN+rVV10, 0.33 (29%) in optB88-vdW and 0.29 (25%) in RPBE. In rev-vdW-DF2, all of them were too strong. RPBE's error is mostly that of NH₃ and two alkanes, which it binds too weakly or not at all. In rev-vdW-DF2, 7 differences between them of over 0.2 eV (0.61 on average) were 25% off, and 100% had the right sign. So rev-vdW-DF2 missed our pass mark (0.2 eV and 25%, with differences under 50% off and 85% right in sign). Trends between faces are barely tested. No measured case had a halogen, a precursor or a large ligand, or was on Mo or a compound."], "this_network": {"fragments": 73, "steps": {"with a saddle": 90, "with no saddle on their lowest proposed path": 3, "with an estimated top": 3}, "layers": 11}, "how_steps_are_given": "Each functional's list is the reaction energy and the barrier (electronic, in eV), and log10 of the rate constant per second at 200, 300 and 400 °C. All are for the bare face, and count from reactants that lie apart, so crowding changes them. A rate is the constant times each reactant's coverage, and a landing's is for one site at its dose's pressure. The bonds and the prefactor are rev-vdW-DF2's, and the prefactor goes with the electronic barrier at 300 °C. The lists of fastest steps rank only scissions, chosen transfers and desorption, and not additions or most other reverse steps, which may be faster.", "cycle": {"simulation": "rev-vdW-DF2's at 250 °C", "outcome": "self-limited growth, off the film's composition, with solid SiC favoured", "its last cycle's balance for each Ni atom, to two figures, without traces but with side reactions, which an endless supply of gas can make huge": "Ni(EtCp)2(g) + 0.67 Si3H8(g) → NiSi2(s) + 2 cyclo[C(CHCH3)CHCHCHCH](g) + 3.7 H2(g)", "route": "One closed route along that cycle's net flows, for one unit of NiSi2. Others run beside it, so its net reaction needn't be the balance.", "net": {"reaction": "Ni(EtCp)2(g) + 2/3 Si3H8(g) → NiSi2(s) + 2 cyclo[C(CHCH3)CHCHCHCH](g) + 11/3 H2(g)", "electronic energy, and free energy at 200, 300 and 400 °C with each gas at 1 bar, in eV": {"rev-vdW-DF2": [-0.11, -2.77, -3.24, -3.72], "r²SCAN+rVV10": [-2.16, -2.63, -3.1], "optB88-vdW": [0.13, -2.53, -3.0, -3.48], "RPBE": [-0.03, -2.7, -3.16, -3.64]}, "by_other_methods": {"about": "Enthalpy at 298 K, partly from measurement. The gases and the solid's free atoms are in each method, in Gaussians, with rev-vdW-DF2's vibrations. The atoms condense by their elements' measured enthalpies of sublimation (CRC Handbook, 2000), and a compound forms from its elements in rev-vdW-DF2. It has no spin–orbit coupling, whose lowering of a heavy atom would put deposition further downhill. No rate or simulation uses it. Against the tabulated enthalpies of 12 reductions of gaseous halides and oxides by H₂, the mean absolute error was 0.46 eV (20% of the mean size) in ωB97M-V, 0.55 (23%) in ωB97M(2) and 0.35 (15%) in CCSD(T). So ωB97M-V missed our pass mark (0.5 eV and 15%). On the 26 reactions by which the slabs' methods were checked, the mean absolute error was 0.72 eV (21% of the mean size) in ωB97M-V, 0.85 (25%) in ωB97M(2) and 0.32 (9.4%) in CCSD(T). On the 3 that burn ligands, the mean absolute error was 1.68 eV (2.7% of the mean size) in ωB97M-V, 1.68 (2.7%) in ωB97M(2) and 0.32 (2.1%) in CCSD(T) (on the 1 that gave a value). No scored case had Rh or Ir. The double hybrid ωB97M(2) can break down on Ni and Co complexes: it gives 4.0 eV for Ni(CO)4 → Ni + 4 CO, over twice CCSD(T)'s 1.9. No scored case had Co.", "enthalpy_at_25_°C_eV": {"ωB97M-V": 0.0, "ωB97M(2)": 0.84}}}, "doses": [{"dose": "Ni(EtCp)2", "sum": "Ni(EtCp)2(g) + 2 Si* → NiSi2(s) + 2 cyclo[C(CHCH3)CHCHCHCH](g) + H2(g)", "steps": [{"step": "Ni(EtCp)2(g) → Ni(EtCp)2*", "rev-vdW-DF2": [-2.15, 0.0, 3.7, 3.7, 3.6], "r²SCAN+rVV10": [-2.03, 0.0, 3.7, 3.7, 3.6], "optB88-vdW": [-2.21, 0.0, 3.7, 3.7, 3.6], "RPBE": [-0.59, 0.0, 1.8, 0.9, 0.3]}, {"step": "Ni(EtCp)2* → Ni(cyclo[C(CHCH3)CHCHCHCH])(EtCp)* + H*", "rev-vdW-DF2": [-1.63, 0.95, 4.9, 6.5, 7.6], "r²SCAN+rVV10": [-1.93, 1.0, 4.3, 6.0, 7.2], "optB88-vdW": [-1.55, 0.94, 4.9, 6.5, 7.6], "RPBE": [-0.31, 0.81, 6.3, 7.6, 8.5], "bonds_at_the_saddle": "C–H 1.68 Å", "log10_prefactor": 14.8}, {"step": "Ni(cyclo[C(CHCH3)CHCHCHCH])(EtCp)* → Ni(EtCp)* + cyclo[C(CHCH3)CHCHCHCH]*", "rev-vdW-DF2": [-1.09, 8.9, 9.8, 10.5], "r²SCAN+rVV10": [-1.11, 0.67, 7.1, 8.4, 9.3], "optB88-vdW": [-1.11, 0.32, 10.8, 11.5, 11.9], "RPBE": [-1.63, 0.0, 13.0, 13.1, 13.1], "bonds_at_the_saddle": "Ni–C 2.87 Å", "log10_prefactor": 14.3}, {"step": "Ni(EtCp)* → Ni(cyclo[C(CHCH3)CHCHCHCH])* + H*", "rev-vdW-DF2": [-0.65, 0.71, 6.5, 7.6, 8.4], "r²SCAN+rVV10": [-0.82, 0.72, 6.5, 7.6, 8.4], "optB88-vdW": [-0.63, 0.7, 6.6, 7.7, 8.5], "RPBE": [-0.5, 0.73, 6.4, 7.5, 8.3], "bonds_at_the_saddle": "C–H 1.80 Å", "log10_prefactor": 13.9}, {"step": "Ni(cyclo[C(CHCH3)CHCHCHCH])* → Ni* + cyclo[C(CHCH3)CHCHCHCH]*", "rev-vdW-DF2": [0.47, 1.0, 1.8, 3.7, 5.0], "r²SCAN+rVV10": [0.54, 1.02, 1.7, 3.5, 4.9], "optB88-vdW": [0.46, 0.99, 2.0, 3.8, 5.1], "RPBE": [0.53, 1.18, 0.0, 2.1, 3.7], "bonds_at_the_saddle": "Ni–C 2.14 Å", "log10_prefactor": 12.5}, {"step": "cyclo[C(CHCH3)CHCHCHCH]* → cyclo[C(CHCH3)CHCHCHCH](g)", "times": "2", "rev-vdW-DF2": [2.38, 2.38, -5.8, -1.5, 1.5], "r²SCAN+rVV10": [2.71, 2.71, -9.3, -4.4, -1.0], "optB88-vdW": [2.36, 2.36, -5.5, -1.3, 1.7], "RPBE": [0.95, 0.95, 9.5, 11.1, 12.2], "log10_prefactor": 19.5}, {"step": "2 H* → H2*", "rev-vdW-DF2": [1.15, 1.33, -0.4, 2.0, 3.7], "r²SCAN+rVV10": [1.43, 1.52, -2.3, 0.4, 2.3], "optB88-vdW": [1.15, 1.39, -1.0, 1.5, 3.2], "RPBE": [1.08, 1.35, -0.6, 1.8, 3.5], "bonds_at_the_saddle": "H–H 0.88 Å", "log10_prefactor": 13.7}, {"step": "H2* → H2(g)", "rev-vdW-DF2": [0.07, 0.07, 10.9, 10.9, 10.8], "r²SCAN+rVV10": [0.06, 0.06, 11.0, 11.0, 10.9], "optB88-vdW": [0.08, 0.08, 10.7, 10.7, 10.7], "RPBE": [-0.02, 0.0, 11.8, 11.6, 11.4], "log10_prefactor": 11.5}, {"step": "Ni* → Ni(s)", "reaction_energy_eV": {"RPBE": 0.59}}, {"step": "1/2 Ni(s) + Si* → 1/2 NiSi2(s)", "times": "2", "reaction_energy_eV": {"rev-vdW-DF2": -0.02, "r²SCAN+rVV10": 0.07, "optB88-vdW": -0.04, "RPBE": 0.0}}]}, {"dose": "Si3H8", "sum": "2/3 Si3H8(g) → 8/3 H2(g) + 2 Si*", "steps": [{"step": "Si3H8(g) → Si3H8*", "times": "2/3", "rev-vdW-DF2": [-0.6, 0.0, 4.9, 4.9, 4.8], "r²SCAN+rVV10": [-0.63, 0.0, 4.9, 4.9, 4.8], "optB88-vdW": [-0.67, 0.0, 4.9, 4.9, 4.8], "RPBE": [0.28, 0.28, -2.0, -1.3, -0.8]}, {"step": "Si3H8* → SiH3SiHSiH3* + H*", "times": "2/3", "note": "Its lowest proposed path had no saddle. Any further barrier is the height of a pose on that path over the lowest one.", "rev-vdW-DF2": [-1.34, 0.0, 13.0, 13.1, 13.1], "r²SCAN+rVV10": [-1.53, 0.0, 13.0, 13.1, 13.1], "optB88-vdW": [-1.34, 0.0, 13.0, 13.1, 13.1], "RPBE": [-1.32, 0.0, 13.0, 13.1, 13.1], "log10_prefactor": 13.1}, {"step": "SiH3SiHSiH3* → SiH3SiH* + SiH3*", "times": "2/3", "rev-vdW-DF2": [-0.57, 0.48, 7.6, 8.5, 9.1], "r²SCAN+rVV10": [-0.66, 0.5, 7.4, 8.3, 9.0], "optB88-vdW": [-0.52, 0.57, 6.6, 7.7, 8.4], "RPBE": [-0.53, 0.72, 5.1, 6.4, 7.3], "bonds_at_the_saddle": "Si–Si 3.07 Å", "log10_prefactor": 12.7}, {"step": "SiH3SiH* → SiH3* + SiH*", "times": "2/3", "rev-vdW-DF2": [-1.04, 0.27, 9.8, 10.2, 10.6], "r²SCAN+rVV10": [-1.26, 0.15, 11.1, 11.3, 11.5], "optB88-vdW": [-0.92, 0.38, 8.6, 9.3, 9.7], "RPBE": [-0.97, 0.39, 8.5, 9.2, 9.7], "bonds_at_the_saddle": "Si–Si 2.51 Å", "log10_prefactor": 12.6}, {"step": "SiH3* → SiH2* + H*", "times": "4/3", "rev-vdW-DF2": [-0.44, 0.41, 8.4, 9.1, 9.5], "r²SCAN+rVV10": [-0.56, 0.31, 9.4, 9.9, 10.3], "optB88-vdW": [-0.39, 0.54, 7.0, 7.9, 8.6], "RPBE": [-0.4, 0.5, 7.4, 8.2, 8.8], "bonds_at_the_saddle": "Si–H 2.18 Å", "log10_prefactor": 12.6}, {"step": "SiH2* → SiH* + H*", "times": "4/3", "rev-vdW-DF2": [-0.92, 0.3, 9.6, 10.0, 10.4], "r²SCAN+rVV10": [-1.16, 0.25, 10.1, 10.5, 10.8], "optB88-vdW": [-0.81, 0.41, 8.3, 9.0, 9.5], "RPBE": [-0.87, 0.34, 9.1, 9.6, 10.0], "bonds_at_the_saddle": "Si–H 1.81 Å", "log10_prefactor": 12.7}, {"step": "SiH* → Si* + H*", "times": "2", "rev-vdW-DF2": [-0.28, 0.56, 7.5, 8.5, 9.2], "r²SCAN+rVV10": [-0.32, 0.56, 7.5, 8.5, 9.2], "optB88-vdW": [-0.27, 0.62, 6.9, 8.0, 8.8], "RPBE": [-0.26, 0.6, 7.1, 8.2, 8.9], "bonds_at_the_saddle": "Si–H 2.02 Å", "log10_prefactor": 13.5}, {"step": "2 H* → H2*", "times": "8/3", "values": "as above"}, {"step": "H2* → H2(g)", "times": "8/3", "values": "as above"}]}]}, "competing_reactions": {"fastest_steps_of_each_reactant_and_ligand": {"Ni(EtCp)2*": [{"step": "Ni(EtCp)2* → Ni(cyclo[C(CHCH3)CHCHCHCH])(EtCp)* + H*", "values": "as above"}, {"step": "Ni(EtCp)2* → Ni(EtCp)* + (EtCp)*", "note": "Its top isn't a converged saddle, but is held where a learned potential's was.", "rev-vdW-DF2": [-2.84, 4.9, 6.2, 7.1], "r²SCAN+rVV10": [-3.13, 7.8, 8.5, 9.1], "optB88-vdW": [-2.74, 0.78, 4.8, 6.1, 7.0], "RPBE": [-2.06, 1.32, -1.0, 1.3, 2.9], "log10_prefactor": 12.9}, {"step": "Ni(EtCp)2* → Ni(EtCp)2(g)", "rev-vdW-DF2": [2.15, 2.15, -1.7, 2.1, 4.8], "r²SCAN+rVV10": [2.03, 2.03, -0.4, 3.2, 5.7], "optB88-vdW": [2.21, 2.21, -2.4, 1.6, 4.3], "RPBE": [0.59, 0.59, 13.0, 13.1, 13.1], "log10_prefactor": 21.0}], "Si3H8*": [{"step": "Si3H8* → SiH3SiHSiH3* + H*", "values": "as above"}, {"step": "Si3H8* → SiH3SiH2SiH2* + H*", "rev-vdW-DF2": [-1.22, 0.0, 12.4, 12.3, 12.2], "r²SCAN+rVV10": [-1.47, 0.0, 13.0, 13.1, 13.1], "optB88-vdW": [-1.14, 0.15, 10.6, 10.8, 10.9], "RPBE": [-1.12, 0.1, 11.1, 11.2, 11.3], "bonds_at_the_saddle": "Si–H 1.88 Å", "log10_prefactor": 12.3}, {"step": "Si3H8* → Si3H8(g)", "rev-vdW-DF2": [0.6, 0.6, 10.6, 11.6, 12.2], "r²SCAN+rVV10": [0.63, 0.63, 10.2, 11.3, 12.0], "optB88-vdW": [0.67, 0.67, 9.8, 10.9, 11.7], "RPBE": [-0.28, 0.0, 13.0, 13.1, 13.1], "log10_prefactor": 16.8}], "(EtCp)*": [{"step": "(EtCp)* → cyclo[C(CHCH3)CHCHCHCH]* + H*", "rev-vdW-DF2": [0.12, 1.3, 1.0, 3.1, 4.7], "r²SCAN+rVV10": [0.09, 1.44, -0.4, 1.9, 3.6], "optB88-vdW": [0.08, 1.36, 0.4, 2.7, 4.2], "RPBE": [0.12, 1.44, -0.4, 2.0, 3.7], "bonds_at_the_saddle": "C–H 2.04 Å", "log10_prefactor": 14.6}]}, "the_precursor_alone": {"about": "One dose and purge of the precursor on the clean face at 400 °C, in rev-vdW-DF2's simulation.", "gases_given_off_less_taken_up_per_nm2": {"cyclo[C(CHCH3)CHCHCHCH](g)": 47, "H2(g)": 24, "Ni(EtCp)2(g)": -24, "EtCpH(g)": 0.0059}, "left_on_each_nm2": {"Ni*": 7.6, "Ni(cyclo[C(CHCH3)CHCHCHCH])*": 2.3}, "one_of_its_routes": "Ni(EtCp)2(g) → Ni* + 2 cyclo[C(CHCH3)CHCHCHCH](g) + H2(g)", "steps": [{"step": "Ni(EtCp)2(g) → Ni(EtCp)2*", "values": "as above"}, {"step": "Ni(EtCp)2* → Ni(cyclo[C(CHCH3)CHCHCHCH])(EtCp)* + H*", "values": "as above"}, {"step": "Ni(cyclo[C(CHCH3)CHCHCHCH])(EtCp)* → Ni(EtCp)* + cyclo[C(CHCH3)CHCHCHCH]*", "values": "as above"}, {"step": "Ni(EtCp)* → Ni(cyclo[C(CHCH3)CHCHCHCH])* + H*", "values": "as above"}, {"step": "Ni(cyclo[C(CHCH3)CHCHCHCH])* → Ni* + cyclo[C(CHCH3)CHCHCHCH]*", "values": "as above"}, {"step": "cyclo[C(CHCH3)CHCHCHCH]* → cyclo[C(CHCH3)CHCHCHCH](g)", "times": "2", "values": "as above"}, {"step": "2 H* → H2*", "values": "as above"}, {"step": "H2* → H2(g)", "values": "as above"}]}, "by_thermodynamics": {"about": "Each reactant's most favourable overall reaction by itself or with the film, whatever its rate, among the calculated solids and this network's gases, by rev-vdW-DF2's free energy at 300 °C.", "Ni(EtCp)2": {"reaction": "29 NiSi(s) + Ni(EtCp)2(g) → 15 Ni2Si(s) + 14 SiC(s) + 9 H2(g)", "electronic energy, and free energy at 200, 300 and 400 °C with each gas at 1 bar, in eV": {"rev-vdW-DF2": [-4.05, -9.72, -10.52, -11.3], "r²SCAN+rVV10": [-5.34, -11.01, -11.81, -12.59], "optB88-vdW": [-5.09, -10.76, -11.56, -12.34], "RPBE": [-0.19, -5.87, -6.67, -7.44]}, "agreement": "The functionals agree on the sign at 300 °C, where they differ by up to 5.14 eV, or 51% of its mean size."}, "Si3H8": {"reaction": "3 NiSi(s) + Si3H8(g) → 3 NiSi2(s) + 4 H2(g)", "electronic energy, and free energy at 200, 300 and 400 °C with each gas at 1 bar, in eV": {"rev-vdW-DF2": [-0.84, -2.31, -2.58, -2.85], "r²SCAN+rVV10": [-1.04, -2.51, -2.78, -3.06], "optB88-vdW": [-0.44, -1.91, -2.18, -2.46], "RPBE": [-0.26, -1.73, -2.0, -2.28]}, "agreement": "The functionals agree on the sign at 300 °C, where they differ by up to 0.78 eV, or 33% of its mean size."}}, "decomposition_in_the_gas": {"method": "Single points in Gaussian bases in our DFT code, on PBE0-D3(BJ) structures, for the single steps that a search with the learned potential OrbMol-v2 found likeliest. Saddles have transition-state theory's rates, and bonds that break without one a ceiling, from rejoining at every collision. The rates are for 10 Pa of the vapour in 100 Pa of N2, and are forward ones alone, so less is lost where the products rejoin. Surfaces, chains and routes of several steps aren't counted, and can be far faster. Against 5 measured rates of silanes' and aluminium alkyls' eliminations at high pressure, the rates were off by a mean factor of 18.1 in ωB97M-V, 19.8 in PBE0-D3(BJ) and 86.0 in r²SCAN-D4. As free-energy barriers, in ωB97M-V, 8 differences between them of over 0.2 eV (0.68 on average) were 29% off, and 100% had the right sign. So ωB97M-V missed our pass mark (tenfold, with differences under 50% off and 85% right in sign). No transition metal's rate was checked, nor the slowing at low pressure. These rates aren't in the simulation.", "Ni(EtCp)2": {"fastest_at_400_°C": "Ni(EtCp)2 → NiH(EtCp) + cyclo[C(CHCH3)CHCHCHCH]", "log10 of a ceiling on the calculated channels' forward rate per second at 200, 300 and 400 °C": {"ωB97M-V": [-12.8, -8.1, -4.6], "PBE0-D3(BJ)": [-11.4, -7.0, -3.7], "r²SCAN-D4": [-8.5, -4.0, -0.8], "ωB97M(2)": [-11.2, -6.0, -2.4]}}, "Si3H8": {"fastest_at_400_°C": "Si3H8 → SiH3SiH + SiH4", "log10 of a ceiling on the calculated channels' forward rate per second at 200, 300 and 400 °C": {"ωB97M-V": [-6.4, -2.3, 0.6], "PBE0-D3(BJ)": [-8.8, -4.2, -1.2], "r²SCAN-D4": [-8.9, -4.2, -1.1], "ωB97M(2)": [-6.9, -2.7, 0.2], "CCSD(T)": [-7.0, -2.7, 0.2]}}}}, "simulated_growth": {"about": "Simulated every 25 °C. Growth is the metal's atoms a nm² in the last cycle, and counts from 0.15. It's unlimited, as in chemical vapour deposition, if it's over 30 or if a dose of the precursor by itself still deposits over a quarter as much after 200 to 1,900 s of it, on the shared steps, which lack any traps or routes that this cycle's add. That deposit may then still be changing, by tenfold or more. What one reactant deposits otherwise is named at about that share, and etching is a net loss of the metal. Such rates assume an endless supply of gas. Self-limited growth needn't be saturated, since the cycle may clear the residues that stop a reactant by itself. A window is where growth is self-limited, the metal's share of the deposit is within 9 at.% of the film's, the precursor doesn't go on depositing with its residues, and no foreign solid is named. One is named only if it's favoured at the end of every dose (in unlimited growth, of the precursor's), among the elements and the incomplete set of compounds, nearly all binary, that were calculated. The face also has to hold over one atom a nm² of each of its foreign elements, even if only in whole ligands, so a solid may be favoured within a window too. Of several, the one that gains most for each of its atoms is named, though another may be more stable. Wherever growth passed those tests as self-limited, up to five cycles were also run with the precursor's dose 100 times as long, and likewise with that of any co-reactant with Al or Zn. The precursor's part of a deposit is its metal, and that co-reactant's is all the rest. Unless that part was then under 4.5 atoms a nm², or under 7.5 times the usual growth, whole runs followed with the dose 10 and 100 times as long, and one that swings gives its mean. A rise from one length to the next is steep if each usual dose's length adds over 0.15 atoms a nm², and over a quarter of the usual growth. Growth doesn't count as self-limited where that part passes 45 atoms a nm² (80 for the precursor on a metal, with a co-reactant of Si or B, or with one of Al or Zn where the precursor alone deposits under 0.15) with or after a steep rise, even if it then levels off. Where the hundredfold dose gave under 45, but over 13.5 and over 22.5 times the usual growth, a dose 1,000 times as long was run too, which counts only if its own rise is steep. All those runs start from the clean face, which a longer dose can poison sooner, so a rise can be missed. The amounts are given up to 400 °C, and not for the further runs. All four functionals put every checked deposition from a halide, a carbonyl or RuO4 too far uphill, by about half of its enthalpy's mean size, so a lack of growth, or etching, may be false even where they agree.", "doubt": "Any metal from the precursor by itself grows at this compound face's rates, though it would soon cover the face, so such growth may be false. The precursor's carbon has no sink in the model's main runs, so any that stays shuts the face, and limits the growth by assumption. A lack of deposition by the precursor alone, or a window's upper end, is therefore no sign that it's stable. In the other limit, if its carbon can also become graphite with no barrier, which may be too easy, the precursor alone first goes on depositing at 325 °C in rev-vdW-DF2. Only bare C atoms and chains become graphite, so any other fragments can jam the face, and delay that by over 100 K. Growth counts as self-limited at 200 to 275 °C in rev-vdW-DF2, but may not be saturated, since at up to 100 K less the deposit rises steeply with a longer dose.", "rev-vdW-DF2": {"°C": [100, 150, 200, 250, 300, 350, 400], "Ni in a cycle": [0.079, 2.2, 10, 2.5, 2.5, 3.7, 9.6], "Si in a cycle": [0.16, 4.4, 21, 4.9, 4.9, 7.5, 19], "Ni from the precursor alone, with no sink for its carbon": [0.018, 0.018, 0.013, 0, 0.075, 0.55, 3.0], "Ni from the precursor alone, if its residues can form solids, and its carbon graphite, with no barrier": [0.018, 0.018, 0.013, 0, 0.075, 0.55, 3.0], "atoms a nm² in a cycle with longer doses of Ni(EtCp)2": {"125 °C": {"times as long": [1, 10, 100, 1000], "Ni": [0.56, 4.0, 19, 43], "Si": [1.1, 7.9, 38, 86]}, "150 °C": {"times as long": [1, 10, 100], "Ni": [2.2, 14, 32], "Si": [4.4, 28, 63]}, "175 °C": {"times as long": [1, 10, 100], "Ni": [5.7, 21, 46], "Si": [11, 42, 92]}, "225 °C, where a longer dose's amounts are still changing": {"times as long": [1, 10, 100], "Ni": [4.5, 22, 44], "Si": [9.1, 44, 88]}, "250 °C, where a longer dose's amounts are still changing": {"times as long": [1, 10, 100], "Ni": [2.5, 14, 37], "Si": [4.9, 27, 74]}, "275 °C, where a longer dose's amounts are still changing": {"times as long": [1, 10, 100], "Ni": [3.6, 5.8, 13], "Si": [7.1, 12, 26]}, "300 °C, where a longer dose's amounts are still changing": {"times as long": [1, 10, 100], "Ni": [2.5, 3.9, 14], "Si": [4.9, 7.9, 28]}, "325 °C, where a longer dose's amounts are still changing": {"times as long": [1, 10, 100], "Ni": [2.1, 5.6, 47], "Si": [4.1, 11, 95]}, "350 °C, where a longer dose's amounts are still changing": {"times as long": [1, 10, 100], "Ni": [3.7, 16, 59], "Si": [7.5, 31, 120]}, "375 °C": {"times as long": [1, 10, 100], "Ni": [6.2, 36, 76], "Si": [12, 73, 150]}}, "still_changing_in_the_last_cycle": "50, 200 to 375 and 425 °C", "C left in broken ligands by its first dose": [15, 16, 17, 17, 17, 17, 16], "at_100_°C_where_the_cycles_give_no_growth": {"left_on_each_nm2": {"Si*": 13, "H*": 2.6, "(EtCp)*": 2.5, "cyclo[C(CHCH3)CHCHCHCH]*": 0.12}, "most_limiting_step": "Ni(EtCp)2* → Ni(cyclo[C(CHCH3)CHCHCHCH])(EtCp)* + H*, in the dose and purge of Ni(EtCp)2. Its barrier on the bare face is 0.95 eV. Made ten times faster both ways, it raises the growth a few cycles later from 0.079 to 0.36, the most of 16 tried that pile up no residue. Over the last 20 of 200 more cycles the mean growth is 0.36 with that haste, and 0.08 without."}}, "r²SCAN+rVV10": {"outcomes": {"50 to 125 °C": "no growth of NiSi", "150 °C": "no growth of NiSi, with solid SiC favoured", "175 to 200 °C": "self-limited growth, off the film's composition, with solid SiC favoured", "225 to 475 °C": "no growth of NiSi, with solid SiC favoured", "500 to 650 °C": "no growth of NiSi, with solid SiC favoured; the precursor by itself deposits more if its residues can form Ni3C (which is unstable to its elements at 300 °C, and so stands for an impure film)"}, "°C": [100, 150, 200, 250, 300, 350, 400], "Ni in a cycle": [0.012, 0.068, 0.98, 0.042, 0.049, 0.018, 0], "Si in a cycle": [0.023, 0.14, 1.9, 0.083, 0.098, 0.036, 0], "Ni from the precursor alone, with no sink for its carbon": [0, 0.013, 0.01, 0.0056, 0.027, 0.026, 0.13], "Ni from the precursor alone, if its residues can form solids, and its carbon graphite, with no barrier": [0, 0.013, 0.01, 0.0056, 0.027, 0.026, 0.13], "atoms a nm² in a cycle with longer doses of Ni(EtCp)2": {"175 °C": {"times as long": [1, 10, 100], "Ni": [0.37, 1.7, 10], "Si": [0.73, 3.5, 21]}, "200 °C, where a longer dose's amounts are still changing": {"times as long": [1, 10, 100], "Ni": [0.98, 3.9, 19], "Si": [1.9, 7.7, 38]}}, "still_changing_in_the_last_cycle": "50, 200, 250 to 350, 475 and 650 °C", "earlier_cycles_that_did_grow_where_the_last_doesn't,_if_ten_or_more": {"225 °C": 35, "275 °C": 22, "300 °C": 27, "325 °C": 16, "350 °C": 11}, "C left in broken ligands by its first dose": [17, 14, 16, 17, 17, 17, 17], "at_150_°C_where_the_cycles_give_no_growth": {"left_on_each_nm2": {"Si*": 13, "H*": 2.6, "(EtCp)*": 2.5, "cyclo[C(CHCH3)CHCHCHCH]*": 0.078}, "most_limiting_step": "Ni(EtCp)2* → Ni(EtCp)* + (EtCp)*, in the dose and purge of Ni(EtCp)2. Its barrier on the bare face is 0.49 eV. Made ten times faster both ways, it raises the growth a few cycles later from 0.068 to 0.18, the most of 13 tried that pile up no residue. Over the last 20 of 200 more cycles the mean growth is 0.17 with that haste, and 0.067 without."}}, "optB88-vdW": {"outcomes": {"50 to 75 °C": "no growth of NiSi", "100 to 125 °C": "self-limited growth, off the film's composition", "150 to 175 °C": "self-limited growth, off the film's composition, with solid SiC favoured", "200 to 225 °C": "self-limited growth, off the film's composition, with solid SiC favoured; a dose converts or removes nearly all of the main solid within reach, so the amounts may depend on that assumed depth", "250 to 550 °C": "unlimited growth, off the film's composition, with solid C favoured; a dose converts or removes nearly all of the main solid within reach, so the amounts may depend on that assumed depth", "575 to 650 °C": "unlimited growth, off the film's composition, with solid C favoured"}, "°C": [100, 150, 200, 250, 300, 350, 400], "Ni in a cycle": [0.15, 3.0, 18, 40, 46, 57, 71], "Si in a cycle": [0.31, 6.0, 36, 79, 92, 110, 140], "Ni from the precursor alone, with no sink for its carbon": [0.023, 0.0077, 0, 0.028, 0.24, 1.7, 8.6], "Ni from the precursor alone, if its residues can form solids, and its carbon graphite, with no barrier": [0.023, 0.0077, 0, 0.028, 0.24, 1.7, 8.6], "atoms a nm² in a cycle with longer doses of Ni(EtCp)2": {"100 °C, where a longer dose's amounts are still changing": {"times as long": [1, 10, 100], "Ni": [0.15, 1.9, 5.2], "Si": [0.31, 3.7, 10]}, "125 °C, where a longer dose's amounts are still changing": {"times as long": [1, 10, 100, 1000], "Ni": [0.72, 4.6, 21, 46], "Si": [1.4, 9.2, 43, 93]}, "150 °C": {"times as long": [1, 10, 100], "Ni": [3.0, 18, 43], "Si": [6.0, 37, 86]}}, "C left in broken ligands by its first dose": [16, 14, 17, 17, 17, 17, 16], "at_75_°C_where_the_cycles_give_no_growth": {"left_on_each_nm2": {"Si*": 13, "H*": 3.1, "(EtCp)*": 1.8, "cyclo[C(CHCH3)CHCHCHCH]*": 0.65}, "most_limiting_step": "cyclo[C(CHCH3)CHCHCHCH]* → cyclo[C(CHCH3)CHCHCHCH](g), in the dose and purge of Ni(EtCp)2. Its barrier on the bare face is 2.36 eV. Made ten times faster both ways, it raises the growth a few cycles later from 0.055 to 0.11, the most of 16 tried that pile up no residue. Over the last 20 of 200 more cycles the mean growth is 0.086 with that haste, and 0.054 without."}}, "RPBE": {"outcomes": {"50 to 650 °C": "no growth of NiSi"}, "°C": [100, 150, 200, 250, 300, 350, 400], "Ni in a cycle": [0, 0, 0, 0, 0, 0, 0], "Si in a cycle": [0, 0.021, 0, 0, 0, 0, 0], "Ni from the precursor alone, with no sink for its carbon": [0, 0, 0, 0, 0, 0, 0], "Ni from the precursor alone, if its residues can form solids, and its carbon graphite, with no barrier": [0, 0, 0, 0, 0, 0, 0], "still_changing_in_the_last_cycle": "100 °C", "C left in broken ligands by its first dose": [0, 0, 0, 0, 0, 0, 0], "at_400_°C_where_the_cycles_give_no_growth": {"left_on_each_nm2": {"Si*": 13}, "most_limiting_step": "Ni(EtCp)2* → Ni(cyclo[C(CHCH3)CHCHCHCH])(EtCp)* + H*, in the dose and purge of Ni(EtCp)2. Its barrier on the bare face is 0.81 eV. Made ten times faster both ways, it raises the growth a few cycles later from 0.0015 to 0.015, the most of 12 tried that pile up no residue. Over the last 20 of 200 more cycles the mean growth is 0.015 with that haste, and 0.0015 without."}}, "rev-vdW-DF2, if every adsorbate crowds every other": {"50 to 650 °C": "no growth of NiSi"}}, "one_simulated_cycle": {"about": "Cycle 100 of rev-vdW-DF2's simulation at 250 °C, on each nm². Only the largest amounts are given.", "doses": [{"dose": "Ni(EtCp)2", "gases_given_off_less_taken_up": {"cyclo[C(CHCH3)CHCHCHCH](g)": 4.9, "Ni(EtCp)2(g)": -2.5, "H2(g)": 2.4, "EtCpH(g)": 0.01}, "left_after_its_purge": {"Si*": 8.1, "cyclo[C(CCH2)CCCHCH]*": 2.4, "cyclo[C(CCH)CCHCHCH]*": 0.18, "H*": 0.17}, "change_in_solids": {"NiSi2(s)": 2.4, "NiSi(s)": 0.024}}, {"dose": "Si3H8", "gases_given_off_less_taken_up": {"H2(g)": 6.6, "Si3H8(g)": -1.6}, "left_after_its_purge": {"Si*": 13, "cyclo[C(CCH2)CCCHCH]*": 2.4, "cyclo[C(CCH)CCHCHCH]*": 0.18, "H*": 0.062}, "change_in_solids": {"NiSi2(s)": 0.025, "NiSi(s)": -0.024}}]}, "simulated_window_up_to_400_°C": {"rev-vdW-DF2": "none", "r²SCAN+rVV10": "none", "optB88-vdW": "none", "RPBE": "none", "agreement": "No functional has one.", "rev-vdW-DF2, if every adsorbate crowds every other": "none", "self-limited growth, without the window's other conditions": {"rev-vdW-DF2": "125 to 150 and 200 to 325 °C", "r²SCAN+rVV10": "175 to 200 °C", "optB88-vdW": "100 to 225 °C", "RPBE": "none"}}}